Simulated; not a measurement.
{"material": "amorphous Si₅₁Al₃₈P₁₁ oxide", "family": "silicate glasses and oxynitrides", "design": {"base": "Si", "second": "P", "second_percent": 11, "third": "Al", "third_percent": 38, "fourth": null, "fourth_percent": 0, "nitrogen": 0}, "nominal_atomic_percent": {"Al": 13.26, "O": 65.1, "P": 3.84, "Si": 17.8}, "method": "One cell of this glass, which learned potentials quenched from the melt and DFT then relaxed. One cell's values scatter about the glass's. Springs kept the hot anions from pairing. So fast a quench leaves more disorder than a real glass has, and the composition may really crystallise or unmix. VASP then calculated the cells in r²SCAN+rVV10 at one k-point, without spin. A cell counts as relaxed if no force is over 0.15 eV/Å. A learned potential proposes how the ions follow a strain or a field, and directions in which it slides are pinned. That can leave one cell's modulus a fifth too high. The moduli are Voigt's averages, an upper bound. Neighbours are counted within 1.32 times the cation's usual distance to its three nearest anions, and their means are over the cations. The mean bond length averages each kind of bond's median. The formation energy is from the elements' crystals and molecules, whose runs had their own cutoff and k-meshes, with no correction. The electrons' responses are plain r²SCAN's. The spectrum is of independent electrons on a finer mesh, with the empty bands raised by HSE06's shift. Tauc's line is fitted where α is 30,000 to 200,000 per cm, and no gap is given where it ends well below the cells' lowest transitions. The index is at 633 nm, from ε∞ in a finite field, with that spectrum's dispersion.", "check_against_measurements": {"summary": "Against measurements on dense films and bulk glasses of oxides and oxynitrides, this method's mean error, and its root-mean-square error in a change, were: density 1% low and 5% (45 cases); Young's modulus 18% low and 21% (29 cases); index 1% high and 3% (34 cases); dielectric constant κ 3% low and 37% (76 cases); Tauc gap 13% low and 23% (31 cases, and 1 with no value). Over amorphous materials of all sorts, they were 1% high and 2% for 50 bond lengths, and 1% high and 13% for 53 coordination numbers. No formation energy or thermal conductivity was compared.", "properties": {"density": {"bar": "met", "least_change_taken_as_resolved": "12%"}, "Young's modulus": {"bar": "missed, with an error in a change of 21% (23% among films), against a bar of 11% and 64% for predicting no change", "least_change_taken_as_resolved": "26%"}, "refractive index": {"bar": "missed, with an error in a change of 4.1% among films, against a bar of 3.5% and 19% for predicting no change", "least_change_taken_as_resolved": "7%"}, "dielectric constant κ": {"bar": "missed, with an error in a change of 37% (45% among films), against a bar of 15% and 90% for predicting no change", "least_change_taken_as_resolved": "57%"}, "Tauc gap": {"bar": "missed, with an error in a change of 23%, against a bar of 9% and 39% for predicting no change", "least_change_taken_as_resolved": "26%"}, "mean bond length": {"bar": "missed, with an error in a change of 2.7% among films, against a bar of 2% and 22% for predicting no change", "least_change_taken_as_resolved": "4%"}, "mean coordination number": {"bar": "missed, with an error in a change of 13% (15% among films), against a bar of 10% and 69% for predicting no change", "least_change_taken_as_resolved": "17%"}}}, "atoms_in_the_cell": {"Al": 14, "O": 67, "P": 4, "Si": 18}, "density_g_per_cm3": 2.44, "youngs_modulus_gpa": 80.012, "mean_coordination": 4.056, "mean_bond_length_angstrom": 1.665, "formation_energy_ev_per_atom": -2.962, "bulk_modulus_gpa": 48.583, "shear_modulus_gpa": 32.644, "failures": [], "structure_from_the_learned_potential": {"cubic_cell_side_angstrom": 11.227, "positions_angstrom": {"Al": [[1.207, 2.326, 10.629], [6.612, 4.75, 3.295], [10.91, 1.758, 5.448], [5.417, 9.153, 2.494], [10.433, 10.708, 1.464], [1.25, 6.239, 2.814], [1.151, 9.599, 10.362], [5.597, 8.794, 7.744], [9.59, 6.051, 4.644], [3.904, 4.735, 3.563], [5.061, 3.226, 10.576], [10.161, 7.536, 2.391], [6.019, 2.276, 2.188], [4.776, 0.208, 0.379]], "O": [[3.897, 8.394, 2.674], [3.611, 0.214, 1.682], [9.811, 3.504, 1.923], [2.231, 5.975, 11.062], [0.537, 7.142, 1.418], [8.371, 4.945, 3.91], [4.073, 2.456, 9.373], [8.036, 10.077, 10.817], [9.701, 2.602, 4.453], [9.486, 6.417, 8.395], [9.729, 5.242, 6.139], [10.724, 10.162, 10.957], [8.356, 10.448, 3.965], [6.778, 0.821, 5.37], [9.952, 9.235, 2.179], [5.361, 5.747, 4.359], [3.98, 2.885, 6.706], [5.709, 9.89, 0.735], [6.497, 0.736, 2.731], [2.695, 5.215, 2.292], [10.796, 5.83, 10.672], [9.087, 9.485, 6.209], [5.72, 9.956, 3.998], [2.871, 4.393, 4.877], [1.834, 7.352, 3.94], [10.826, 6.015, 3.388], [8.768, 6.796, 1.61], [0.954, 0.968, 4.57], [2.05, 3.4, 0.443], [8.009, 0.352, 7.542], [8.293, 2.854, 11.013], [11.078, 4.411, 8.288], [1.9, 10.392, 8.999], [4.306, 5.569, 6.716], [4.4, 4.507, 0.308], [10.351, 0.587, 6.607], [10.969, 9.858, 4.487], [0.855, 7.956, 9.997], [6.006, 10.275, 6.884], [5.113, 3.625, 2.98], [3.944, 7.851, 5.262], [6.014, 7.464, 6.688], [9.305, 7.779, 4.238], [1.556, 0.749, 0.039], [6.807, 8.053, 2.58], [1.39, 2.519, 8.841], [9.587, 0.974, 1.327], [8.604, 3.913, 8.356], [6.352, 3.798, 9.632], [9.737, 10.051, 8.641], [2.118, 4.505, 7.491], [3.526, 0.476, 7.707], [2.385, 9.888, 4.312], [3.913, 9.249, 8.13], [6.561, 5.697, 1.812], [4.2, 10.961, 9.987], [5.901, 1.483, 7.631], [6.263, 8.909, 9.332], [2.172, 9.557, 0.524], [8.262, 5.441, 10.458], [7.439, 3.138, 2.816], [9.296, 7.988, 10.359], [5.458, 1.875, 0.526], [0.572, 2.892, 6.457], [6.825, 7.597, 0.193], [10.773, 2.615, 10.793], [0.902, 10.931, 2.328]], "P": [[6.65, 0.396, 6.852], [7.271, 7.017, 1.565], [3.386, 10.535, 8.74], [0.963, 3.502, 7.776]], "Si": [[9.638, 2.45, 0.647], [3.029, 8.402, 4.028], [6.853, 11.066, 3.995], [2.154, 11.013, 1.176], [4.966, 6.7, 5.747], [9.419, 9.384, 4.6], [2.869, 4.729, 0.638], [1.028, 10.716, 4.029], [3.326, 4.335, 6.409], [9.647, 4.977, 7.695], [9.426, 9.566, 10.137], [0.833, 6.768, 11.043], [4.32, 1.899, 7.921], [9.401, 10.718, 7.209], [8.985, 3.444, 3.306], [6.698, 9.129, 10.827], [9.45, 6.431, 10.01], [7.9, 3.959, 9.863]]}}, "structure_relaxed_by_dft": {"cubic_cell_side_angstrom": 11.226, "positions_angstrom": {"Al": [[1.206, 2.321, 10.615], [6.61, 4.75, 3.298], [10.913, 1.768, 5.448], [5.426, 9.144, 2.495], [10.422, 10.705, 1.467], [1.252, 6.236, 2.819], [1.145, 9.603, 10.371], [5.597, 8.79, 7.744], [9.594, 6.049, 4.647], [3.903, 4.733, 3.556], [5.058, 3.221, 10.576], [10.161, 7.529, 2.397], [6.017, 2.278, 2.188], [4.778, 0.203, 0.384]], "O": [[3.904, 8.385, 2.662], [3.61, 0.211, 1.685], [9.81, 3.504, 1.917], [2.23, 5.977, 11.059], [0.529, 7.134, 1.423], [8.376, 4.954, 3.897], [4.071, 2.449, 9.376], [8.036, 10.081, 10.828], [9.706, 2.608, 4.452], [9.486, 6.417, 8.397], [9.728, 5.238, 6.14], [10.724, 10.165, 10.965], [8.359, 10.448, 3.954], [6.789, 0.812, 5.376], [9.954, 9.226, 2.173], [5.363, 5.744, 4.353], [3.966, 2.882, 6.705], [5.708, 9.883, 0.744], [6.491, 0.741, 2.736], [2.688, 5.211, 2.289], [10.791, 5.831, 10.675], [9.087, 9.497, 6.209], [5.723, 9.947, 4.0], [2.866, 4.402, 4.872], [1.828, 7.361, 3.934], [10.832, 6.003, 3.396], [8.774, 6.8, 1.601], [0.954, 0.977, 4.565], [2.044, 3.403, 0.428], [8.002, 0.344, 7.552], [8.284, 2.854, 11.016], [11.077, 4.411, 8.287], [1.909, 10.386, 9.014], [4.313, 5.568, 6.71], [4.4, 4.507, 0.307], [10.348, 0.599, 6.607], [10.972, 9.86, 4.482], [0.853, 7.961, 9.999], [6.002, 10.27, 6.886], [5.111, 3.625, 2.974], [3.942, 7.847, 5.253], [6.023, 7.468, 6.681], [9.314, 7.777, 4.242], [1.569, 0.75, 0.03], [6.814, 8.046, 2.58], [1.389, 2.527, 8.836], [9.579, 0.972, 1.33], [8.604, 3.913, 8.365], [6.343, 3.802, 9.632], [9.744, 10.061, 8.647], [2.114, 4.512, 7.489], [3.523, 0.467, 7.714], [2.393, 9.897, 4.286], [3.919, 9.245, 8.142], [6.576, 5.692, 1.809], [4.202, 10.957, 9.994], [5.895, 1.475, 7.622], [6.277, 8.911, 9.327], [2.157, 9.553, 0.54], [8.254, 5.443, 10.462], [7.438, 3.135, 2.822], [9.294, 7.993, 10.358], [5.451, 1.873, 0.527], [0.572, 2.898, 6.459], [6.835, 7.594, 0.194], [10.77, 2.602, 10.79], [0.887, 10.944, 2.322]], "P": [[6.649, 0.386, 6.854], [7.278, 7.014, 1.564], [3.391, 10.529, 8.751], [0.962, 3.508, 7.774]], "Si": [[9.633, 2.447, 0.644], [3.031, 8.405, 4.017], [6.853, 11.063, 3.995], [2.149, 11.018, 1.18], [4.972, 6.702, 5.741], [9.421, 9.387, 4.599], [2.868, 4.731, 0.637], [1.03, 10.723, 4.02], [3.324, 4.339, 6.406], [9.644, 4.976, 7.697], [9.425, 9.573, 10.141], [0.831, 6.77, 11.045], [4.315, 1.895, 7.918], [9.402, 10.726, 7.214], [8.986, 3.448, 3.304], [6.697, 9.128, 10.828], [9.444, 6.433, 10.014], [7.892, 3.96, 9.865]]}}, "run_times": ["melt and quench on the learned potential PET-MAD-S 1.6 (with VASP's single points, to correct its pressure), 6 runs (97 to 103 atoms): 7,112 to 7,988 s each on 4 vCPUs (AMD EPYC).", "r²SCAN+rVV10 relaxation in VASP, 6 runs (97 to 103 atoms): 191 to 763 s each on 16 vCPUs (AMD EPYC, Intel Xeon).", "r²SCAN response to a field in VASP, 4 runs (98 to 103 atoms): 670 to 2,358 s each on 16 vCPUs (AMD EPYC, Intel Xeon).", "r²SCAN response to a field in VASP (again, by damped steps, as the Born charges had missed their sum rule) (103 atoms): 1,613 s on 16 vCPUs (AMD EPYC).", "r²SCAN+rVV10 force constants in VASP, 4 runs (98 to 103 atoms): 583 to 713 s each on 16 vCPUs (AMD EPYC).", "r²SCAN+rVV10 elastic constants in VASP, 6 runs (97 to 103 atoms): 578 to 1,243 s each on 16 vCPUs (AMD EPYC, Intel Xeon).", "HSE06 levels in VASP, 4 runs (98 to 103 atoms): 117 to 163 s each on 16 vCPUs (AMD EPYC, Intel Xeon).", "r²SCAN optical spectrum in VASP, 4 runs (98 to 103 atoms): 295 to 835 s each on 16 vCPUs (AMD EPYC, Intel Xeon)."]}